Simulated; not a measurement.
{"formula": "Ti4PdCu", "space_group": "P4/mmm", "property": "plasma frequency and Fermi velocity", "method": {"name": "r²SCAN", "program": "The DFT code and BoltzTraP2 26.3.1", "known_error": "In our tests on 28 metals, its plasma frequencies missed the measured ones by 13% in the median and were mostly too high, most of all in the magnets Fe and FeSn, at 1.7 and 2.6 times the measured."}, "notes": ["BoltzTraP2 interpolated the bands from 207 irreducible k-points. The sums over the Fermi surface are at 300 K, without spin–orbit coupling. The plasma frequency is Drude's, unscreened. All electrons are taken to have one mean free path λ, which isn't calculated. Correlations that make electrons heavier are left out."], "structure": {"cell": {"a": 2.925, "c": 10.942}, "sites": [["Ti", "2g", 0, 0, 0.3426], ["Ti", "2h", 0.5, 0.5, 0.1693], ["Pd", "1a", 0, 0, 0], ["Cu", "1d", 0.5, 0.5, 0.5]], "relaxed_in": "r²SCAN", "starting_structure": "a calculated one from the Open Quantum Materials Database"}, "values": {"plasma_frequency_eV": 3.19, "rms_fermi_velocity_1e5_m_per_s": 3.88, "resistivity_times_mean_free_path_1e-16_ohm_m2": 19.5, "lowest_plasma_frequency_eV": 2.71, "highest_plasma_frequency_eV": 3.41, "resistivity_times_mean_free_path_along_best_axis_1e-16_ohm_m2": 16.8, "resistivity_times_mean_free_path_along_worst_axis_1e-16_ohm_m2": 28.6}, "ground_state": {"method": "r²SCAN", "program": "dft", "energy_above_hull_meV_per_atom": 9, "magnetic_order": "none"}, "notes_on_the_results": {"notes": ["The plasma frequency is 3.41 eV in the ab plane and 2.71 along c, with a root mean square of 3.19. On their own k-mesh, these sums have 0.41 states per eV and atom at the Fermi level.", "The resistivity times λ is 16.8 × 10⁻¹⁶ Ω m² in the ab plane and 28.6 along c, with a harmonic mean of 19.5."]}, "run_times": {"this_property": ["r²SCAN single point with band energies, 3 runs (6 atoms, 484 k-points): from 10 s (bands at 84 k-points) to 13 s (bands at 207 k-points) on 4 vCPUs (AMD EPYC), summing to 35 s.", "BoltzTraP2, band interpolation and Boltzmann transport, 2 runs (6 atoms, 6 bands): 4 s (84 irreducible k-points) and 5 s (207 irreducible k-points) on 4 vCPUs (AMD EPYC).", "Together these used 2.9 vCPU-minutes."]}}